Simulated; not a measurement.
{"formula": "TaNbMnFe", "space_group": "F-43m", "property": "plasma frequency and Fermi velocity", "method": {"name": "r²SCAN", "program": "The DFT code and BoltzTraP2 26.3.1", "known_error": "In our tests on 28 metals, its plasma frequencies missed the measured ones by 13% in the median and were mostly too high, most of all in the magnets Fe and FeSn, at 1.7 and 2.6 times the measured."}, "notes": ["BoltzTraP2 interpolated the bands from 1056 irreducible k-points. The sums over the Fermi surface are at 300 K, without spin–orbit coupling, averaged over magnetic domains. The plasma frequency is Drude's, unscreened. All electrons are taken to have one mean free path λ, which isn't calculated. Correlations that make electrons heavier are left out.", "These are the figures of the magnetic order that is given, and can change much with that order.", "The remaining notes are on the crystal's structure and ground state.", "r²SCAN puts the magnetic metals Cr, Fe and Co too low in energy beside many of their compounds, so one that has been made can seem unstable, most of all where that element is among its competing phases.", "r²SCAN can give a metal moments that are too large, or that the real one lacks, and can choose the wrong order."], "values": {"plasma_frequency_eV": 4.08, "rms_fermi_velocity_1e5_m_per_s": 4.16, "resistivity_times_mean_free_path_1e-16_ohm_m2": 13.4}, "structure": {"cell": {"a": 6.113}, "sites": [["Ta", "4a", 0, 0, 0], ["Nb", "4b", 0.5, 0.5, 0.5], ["Mn", "4c", 0.25, 0.25, 0.25], ["Fe", "4d", 0.75, 0.75, 0.75]], "relaxed_in": "r²SCAN", "starting_structure": "a calculated one from the Alexandria database"}, "ground_state": {"method": "r²SCAN", "program": "dft", "energy_above_hull_meV_per_atom": 87, "magnetic_order": "antiferromagnetic"}, "notes_on_the_results": {"notes": ["On their own k-mesh, these sums have 0.52 states per eV and atom at the Fermi level."]}, "run_times": {"this_property": ["r²SCAN single point with band energies, 8 runs (8 atoms, 2,048 k-points, spin-polarised): from 29 s (bands at 75 k-points) to 55 s (bands at 432 k-points) on 16 vCPUs (AMD EPYC), summing to 6.1 min.", "BoltzTraP2, band interpolation and Boltzmann transport, 4 runs (8 atoms, 14 bands): from 7 s (75 irreducible k-points) to 16 s (1,056 irreducible k-points) on 4 vCPUs (Intel Xeon), summing to 40 s.", "Together these used 1.7 vCPU-hours."]}}